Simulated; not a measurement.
{"fragment": "cyclo[CH2CH2CH2CH2CH2CH2]", "formula": "C6H12", "face": "tetragonal MoSi₂(112)", "about": "Part of a network of reactions for the thermal atomic layer deposition of MoSi2 on itself. The slab was cut from the crystal at rev-vdW-DF2's lattice (a = 3.215, c = 7.867 Å), and is 8.3 Å thick, with its lowest 57% of atoms held and Si outermost. In rev-vdW-DF2 it had the lowest surface energy of 19 endings of 9 low-index faces that aren't polar, each in its smallest cell, at chemical potentials midway between those of the film's equilibria with its two neighbouring solids. In rev-vdW-DF2's tests of this slab with Cl, CO and an adatom, a finer k-mesh than the energies' moved an energy of adsorption by up to 0.02 eV (1.8%), a wider cell (where the site was the same) by 0.03 eV (2.3%), and more held layers by 0.09 eV (7.4%), where the percentages are of those energies' mean size. Its outer atoms shift off their symmetric places, in patterns that lie within 0.02 eV a cell of one another. The film is taken to be this form of the crystal, though it may grow in another, or be amorphous.", "method": "Plane-wave PAW DFT. rev-vdW-DF2 made the structures and vibrations, from starts that learned potentials proposed, and r²SCAN+rVV10, optB88-vdW and RPBE are single points on those structures. optB88-vdW is close kin to rev-vdW-DF2, so their agreement shows little, and RPBE has no dispersion, so it binds large fragments too weakly. A star marks what is adsorbed. Each fragment is alone in its cell on a clean face, where a film that grows is crowded and rough. Energies are electronic, with no zero-point energy unless they say so. The slab is Mo24Si60, with its lowest 48 atoms held, in a cell of 1.24 nm² by 27.5 Å, with a dipole correction. Its k-mesh is 2×2 shifted for structures and 3×3 for energies, which are extrapolated from a Gaussian smearing of 0.2 eV. Each energy had a search for lower electronic states. rev-vdW-DF2's also tested for a magnet, and the other methods have spin only where it found one. Free molecules and solids were relaxed in rev-vdW-DF2 too, in cells and meshes of their own, and each method has one cutoff for them and the slab. Atoms count as bonded within 1.22 times the sum of their covalent radii plus 0.1 Å, and hollows of different stacking aren't told apart. Wavenumbers are with the slab held still, so by the reduced mass the stretch of a bond to one of its atoms is too low, by up to about half where that atom is much the lighter.", "search": "The learned potential PET-MAD relaxed 112 starts, which were made by docking it at random sites. It then tried 96 changes to the lowest. Another learned potential relaxed 144 more starts. DFT relaxed 5 of the proposed structures.", "known_errors": ["Against 9 binding energies of H, O and small molecules on Ru, Rh and Ir, derived from measurements, the mean absolute error was 0.33 eV (29% of the mean size) in rev-vdW-DF2, 0.49 (43%) in r²SCAN+rVV10, 0.33 (29%) in optB88-vdW and 0.29 (25%) in RPBE. In rev-vdW-DF2, all of them were too strong. RPBE's error is mostly that of NH₃ and two alkanes, which it binds too weakly or not at all. In rev-vdW-DF2, 7 differences between them of over 0.2 eV (0.61 on average) were 25% off, and 100% had the right sign. So rev-vdW-DF2 missed our pass mark (0.2 eV and 25%, with differences under 50% off and 85% right in sign). Trends between faces are barely tested. No measured case had a halogen, a precursor or a large ligand, or was on Mo or a compound.", "A random 75 early fragments were searched again, about three times as hard and from another seed. In rev-vdW-DF2 that found a state over 0.1 eV lower (3% of a mean formation energy) in 6 of them, by at most 0.8 eV. The larger ones among them had had about 50 to 65 starts on PET-MAD, where later ones have 112."], "adsorption_energy_eV": {"reaction": "cyclo[CH2CH2CH2CH2CH2CH2](g) → cyclo[CH2CH2CH2CH2CH2CH2]*", "rev-vdW-DF2": -0.46, "r²SCAN+rVV10": -0.46, "optB88-vdW": -0.57, "RPBE": 0.24, "range": "0.81 eV, 187% of their mean size (0.11 eV without RPBE)", "signs": "differ, but only by RPBE's"}, "formation_energy_eV": {"reaction": "6 CH4(g) → cyclo[CH2CH2CH2CH2CH2CH2]* + 6 H2(g)", "rev-vdW-DF2": 3.35, "r²SCAN+rVV10": 3.88, "optB88-vdW": 3.26, "RPBE": 4.95, "range": "1.69 eV, 44% of their mean size (0.62 eV without RPBE)", "signs": "agree"}, "desorption": {"about": "Whole, by detailed balance with an ideal gas, assuming that every collision sticks with no barrier, on 15 sites a nm². It may react sooner. The adsorbate's atoms vibrate harmonically on a rigid slab, with imaginary modes and those under 50 cm⁻¹ raised to that, which understates the entropy of what is loosely bound.", "°C": [200, 300, 400], "rev-vdW-DF2_zero_point_change_on_adsorbing_eV": 0.0, "free_energy_of_adsorption_at_10_Pa_eV": {"rev-vdW-DF2": [0.66, 0.88, 1.1], "r²SCAN+rVV10": [0.65, 0.88, 1.09], "optB88-vdW": [0.55, 0.77, 0.99]}, "log10_rate_constant_per_s": {"rev-vdW-DF2": [10.9, 11.6, 12.1], "r²SCAN+rVV10": [10.9, 11.6, 12.1], "optB88-vdW": [9.8, 10.7, 11.3], "range": [1.1, 0.9, 0.8]}, "unbound_at_this_structure_or_too_weakly_bound_for_a_rate_in": ["RPBE"]}, "in_rev-vdW-DF2": {"bonded": "no bond to the slab", "bonds_to_the_slab_Å": "none, and the nearest contact is 2.85 Å", "own_bonds_Å": {"C1–C4": 1.53, "C4–C7": 1.53, "C7–C10": 1.53, "C10–C13": 1.53, "C1–C16": 1.53, "C13–C16": 1.53}, "bader_charge_e": -0.05, "bader_charges_e": {"C1": 0.04, "C4": 0.04, "C7": 0.05, "C10": 0.04, "C13": 0.04, "C16": 0.04}, "work_function_eV": {"clean": 4.58, "with_it": 4.48}, "largest_move_of_a_slab_atom_Å": 0.01, "wavenumbers_cm-1": "29 30 46 58 68 76 235 236 373 420 422 504 765 769 791 851 853 883 886 1011 1016 1017 1039 1079 1088 1138 1239 1242 1248 1249 1304 1316 1320 1322 1337 1338 1420 1423 1425 1430 1432 1447 2872 2878 2885 2900 2906 2910 2934 2939 2944 2952 2954 2956", "structure_Å": "C1 0.00 0.00 3.48; H2 -0.31 0.04 4.54; H3 -0.60 0.76 2.95; C4 1.49 0.33 3.38; H5 1.78 0.41 2.31; H6 1.70 1.32 3.82; C7 2.35 -0.75 4.05; H8 2.15 -0.75 5.14; H9 3.42 -0.51 3.93; C10 2.05 -2.13 3.48; H11 2.35 -2.16 2.41; H12 2.66 -2.90 3.99; C13 0.56 -2.47 3.58; H14 0.36 -3.46 3.12; H15 0.28 -2.56 4.65; C16 -0.30 -1.39 2.92; H17 -1.37 -1.63 3.04; H18 -0.10 -1.40 1.83"}, "run_times": ["a search for a fragment's poses with the learned potential PET-MAD (102 atoms): 666 s on 16 vCPUs (AMD EPYC).", "relaxations with a learned potential, and not DFT (102 atoms): 25 s on one shared H100.", "rev-vdW-DF2 relaxation of a slab, 6 runs (84 to 102 atoms): 23 to 307 s each on 16 vCPUs (AMD EPYC).", "rev-vdW-DF2 single point on a slab, with a search for lower electronic states, 3 runs (84 to 102 atoms): 18 to 275 s each on 16 vCPUs (AMD EPYC).", "r²SCAN+rVV10 single point on a slab, with a search for lower electronic states, 2 runs (84 to 102 atoms): 123 to 187 s each on 16 vCPUs (AMD EPYC).", "optB88-vdW single point on a slab, with a search for lower electronic states, 2 runs (84 to 102 atoms): 34 to 56 s each on 16 vCPUs (AMD EPYC).", "RPBE single point on a slab, with a search for lower electronic states, 2 runs (84 to 102 atoms): 23 to 49 s each on 16 vCPUs (AMD EPYC).", "rev-vdW-DF2 force constants of an adsorbate by finite differences in the DFT code, 3 runs (102 atoms): 619 to 817 s each on 16 vCPUs (AMD EPYC)."]}